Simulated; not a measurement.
{"film": "amorphous La₂Hf₂O₇", "guest": "Zn", "method": "Plane-wave PAW DFT in our DFT code, at Γ, in fixed periodic cells with one added atom of the guest. Many starts were proposed by a learned potential, and r²SCAN found every structure here, with a cutoff of 330 eV, coarse grids and a held total spin. Energies are single points at those structures, with a free spin and the program's search for lower electronic states, in r²SCAN, r²SCAN+rVV10 and PBEsol at 570 eV, and in HSE06 and DD-PBE0 at 510 eV. (The cutoffs are smooth, and the program's warnings quote their upper ends, 10% higher.) Another method may prefer another site, spin or path than r²SCAN's. DD-PBE0 is PBE0 with 1/ε∞ of exact exchange, here 0.24. A full shell with a wide gap was tested for a magnetic state only in r²SCAN. There is no spin–orbit coupling, and no thermal or zero-point term. A cell's highest filled and lowest empty Kohn–Sham levels are given where they lie at the guest, shifted for its images, which can put them outside the gap.", "cells": "The film is modelled by 6 periodic cells, with no surface, which were chosen from 8 for a low energy and a wide gap. First the learned potential PET-MAD-S 1.6 quenched them from the melt at a median rate of about 80 K/ps, with springs to keep hot anions from pairing. r²SCAN, in an earlier build of our DFT code, then aged each by keeping whichever of over 100 local disturbances lowered it, and r²SCAN+rVV10 relaxed it to zero stress. This record uses 2 of them.", "check_against_measurements": "We found no measured energy of solution or charge level to check these against. Ten ions' bonds in silica, two silicate glasses and As₂Se₃ were a mean of 3.7% from those in X-ray absorption, and mostly too long, which missed our mark of 3%. The measured ions have compensating charges nearby, which these lack, and six are in a glass of another composition.", "known_errors": "Cells scatter by a median 0.14 eV, and in 10 trials another seed's first search moved the stablest energy by a mean of 0.15 eV (each about 6% of a typical one), and at worst by 0.65 eV. In cells four times as large, 9 energies at charge +1 moved by a mean of 0.02 eV (about 1%), 16 at +2 by 0.10 eV (2%), and 10 at higher charges by 0.25 eV (5%), and at worst by 0.53 eV. About a tenth of charged sites have a potential that is centred away from the guest, and can be further off. VASP's r²SCAN, at the same structures, differed from 21 energies of solution by a mean of 0.04 eV (1.5%). A search twice as hard found a site over 0.1 eV lower for 16 of 81 charges, and ended that much higher for 3. Real films have rarer and deeper sites, and other defects, than a few small cells do, and their density may differ.", "film_alone": {"atoms_in_a_cell": {"Hf": 20, "La": 20, "O": 70}, "density_g_per_cm3": 7.73, "r²SCAN_permittivity_at_Γ_as_a_median_of_three_cells": {"static": 21.91, "optical": 4.13}, "gap_at_Γ_eV": {"r²SCAN": 4.1, "r²SCAN+rVV10": 4.03, "PBEsol": 3.6, "HSE06": 5.19, "DD-PBE0": 5.84}}, "definitions": "An energy of solution is that of moving one atom from its own crystal (hcp Zn, relaxed in each semilocal method on a dense mesh), or from the vacuum, to the lowest site found in a cell. Any electrons go to or from the middle of that method's gap. A real contact sets another Fermi level, and each eV higher adds the charge × 1 eV, so a negative energy needn't mean that the metal dissolves. A charge is the whole cell's, and needn't be the guest's oxidation state. Its images are corrected by Kumagai and Oba's scheme. Charges from 0 to +2 were tried. A learned potential relaxed over 100 starts in a cell, in its voids and its bonds, and at each charge r²SCAN relaxed the lowest few and some others. In cell 1 r²SCAN also started from low sites found there for Cu, Ir and Mo. In cell 2 r²SCAN also started from low sites found there for Mo, Co and Ru. The guest replaces no atom, so a slow reaction with the film could end lower. A charge has values only if r²SCAN leaves no loose electron, hole or spin in the film in at least half of the cells, though the film's own bonds may take up or give a pair of electrons. A level under 0 or over the gap lies in a band. Two of the film's atoms count as bonded up to 0.33 Å over their covalent radii's sum, unless both are Si, Ge, B or P and they share two or more N, O or C neighbours. A bond is listed as broken or made only if their distance also changes by over 0.5 Å, and a metal's contacts with metals, Si or Ge aren't listed.", "stablest_charge_at_mid-gap": {"r²SCAN": "+2", "r²SCAN+rVV10": "+2", "PBEsol": "+2", "HSE06": "+2", "DD-PBE0": "+2"}, "its_mean_energy_of_solution_eV": {"from_its_crystal": {"r²SCAN": -0.15, "r²SCAN+rVV10": -0.36, "PBEsol": -0.06}, "from_the_free_atom": {"r²SCAN": -1.63, "r²SCAN+rVV10": -2.04, "PBEsol": -1.64, "HSE06": -1.62, "DD-PBE0": -1.63}}, "mean_charge_levels_over_the_valence_edge_eV": {"r²SCAN": {"+2/0": 2.96}, "r²SCAN+rVV10": {"+2/0": 2.95}, "PBEsol": {"+2/0": 2.59}, "HSE06": {"+2/0": 3.72}, "DD-PBE0": {"+2/0": 4.05}}, "methods_agree_on": {"the_stablest_charge": true, "the_sign_from_its_crystal": true, "the_sign_from_the_free_atom": true}, "by_charge": {"0": {"mean_from_its_crystal_eV": {"r²SCAN": 1.67, "r²SCAN+rVV10": 1.51, "PBEsol": 1.52}, "mean_from_the_free_atom_eV": {"r²SCAN": 0.2, "r²SCAN+rVV10": -0.17, "PBEsol": -0.06, "HSE06": 0.64, "DD-PBE0": 0.63}, "r²SCAN_lowest_sites": {"cell 1": {"from_its_crystal_eV": 1.4, "film's_bonds_changed": {"broken": {"La–O": 3}, "made": {"La–O": 4}}, "neighbours_Å": "O 2.05, O 2.12, La 3.09, La 3.22", "guest's_Bader_charge_e": 0.07, "cell's_moment_μB": 0, "highest_filled_level": {"over_the_film's_valence_edge_eV": 1.6, "share_on_the_guest": 0.5}, "atoms_within_3.6_Å_of_the_guest_xyz": "O 0.93 -1.82 0.21; O -0.10 0.22 2.10; La 2.72 1.47 0.11; O -2.98 -0.93 -0.10; La -2.44 -0.17 2.09; La -0.94 2.74 -1.41; La -0.34 -2.75 -1.70; La 1.10 -1.78 2.59; O 3.11 -0.53 1.30; O -1.65 -1.06 -2.86; O 3.18 -0.56 -1.52"}, "cell 2": {"from_its_crystal_eV": 1.94, "film's_bonds_changed": {"broken": {"Hf–O": 2, "La–O": 6}, "made": {"La–O": 6}}, "neighbours_Å": "O 1.87, O 2.24, Hf 2.68, La 3.19", "guest's_Bader_charge_e": 0.21, "cell's_moment_μB": 0, "highest_filled_level": {"over_the_film's_valence_edge_eV": 1.55, "share_on_the_guest": 0.37}, "atoms_within_3.6_Å_of_the_guest_xyz": "O -1.75 0.65 0.14; O 0.74 1.31 1.66; Hf 1.95 -1.77 -0.50; O 0.87 2.12 -1.57; Hf 1.15 -0.48 2.50; O -0.89 -1.01 2.45; O 2.89 0.16 -0.33; O 0.25 -2.89 -0.88; O 1.53 -1.06 -2.40; La -0.68 2.89 0.64; La -0.80 -1.49 -2.71; O 1.87 -2.12 1.53; Hf -2.68 0.07 1.90; Hf 2.43 0.91 -2.18; O -1.18 0.95 -3.14"}}}, "+1": {"mean_from_its_crystal_eV": {"r²SCAN": 1.09, "r²SCAN+rVV10": 0.89, "PBEsol": 1.19}, "mean_from_the_free_atom_eV": {"r²SCAN": -0.39, "r²SCAN+rVV10": -0.8, "PBEsol": -0.39, "HSE06": -0.08, "DD-PBE0": -0.1}, "r²SCAN_lowest_sites": {"cell 1": {"from_its_crystal_eV": 1.18, "charge_correction_in_that_eV": 0.08, "film's_bonds_changed": {"broken": {"La–O": 2}, "made": {"La–O": 3}}, "neighbours_Å": "O 2.00, O 2.13, O 2.17, O 2.19, La 3.23", "guest's_Bader_charge_e": 0.79, "cell's_moment_μB": 1.0, "guest's_Hirshfeld_moment_μB": 0.34, "highest_filled_level": {"over_the_film's_valence_edge_eV": 2.37, "share_on_the_guest": 0.38}, "lowest_empty_level": {"over_the_film's_valence_edge_eV": 3.55, "share_on_the_guest": 0.25}, "atoms_within_3.6_Å_of_the_guest_xyz": "O 0.59 1.64 -0.98; O -1.64 1.01 0.90; O 1.12 0.21 1.84; O -1.57 -0.30 -1.50; Hf -2.86 -0.57 -0.04; O -1.90 -2.24 0.72; La 0.83 2.61 1.34; O 3.12 0.20 -0.35; Hf 2.80 -0.81 1.36; La 0.52 -3.00 -1.07; La -0.80 1.20 -3.09; Hf 2.54 1.69 -1.56"}, "cell 2": {"from_its_crystal_eV": 0.99, "charge_correction_in_that_eV": 0.01, "film's_bonds_changed": {"broken": {"Hf–O": 2, "La–O": 17}, "made": {"Hf–O": 1, "La–O": 18}}, "neighbours_Å": "O 1.97, O 1.99, O 2.10", "guest's_Bader_charge_e": 0.76, "cell's_moment_μB": 1.0, "guest's_Hirshfeld_moment_μB": 0.29, "atoms_within_3.6_Å_of_the_guest_xyz": "O 0.58 0.75 1.73; O -1.93 -0.48 -0.04; O 0.78 1.41 -1.35; O 2.63 -0.59 -0.29; Hf 0.89 -1.09 2.60; Hf 2.25 0.13 -2.14; O -1.09 -1.65 2.52; Hf 1.79 -2.66 -0.51; O 1.35 -1.81 -2.36; O -1.39 0.46 -2.98; La -1.08 -1.97 -2.47; Hf -0.95 2.33 -2.24; Hf -2.81 -0.55 1.82; O 1.46 -2.70 1.52; O -2.44 2.37 -0.83; O -0.18 -3.44 -0.74"}}}, "+2": {"mean_from_its_crystal_eV": {"r²SCAN": -0.15, "r²SCAN+rVV10": -0.36, "PBEsol": -0.06}, "mean_from_the_free_atom_eV": {"r²SCAN": -1.63, "r²SCAN+rVV10": -2.04, "PBEsol": -1.64, "HSE06": -1.62, "DD-PBE0": -1.63}, "r²SCAN_lowest_sites": {"cell 1": {"from_its_crystal_eV": -0.16, "charge_correction_in_that_eV": 0.21, "film's_bonds_changed": {"broken": {"Hf–O": 1, "La–O": 1}, "made": {"La–O": 2}}, "neighbours_Å": "O 1.90, O 1.96, O 1.97, O 1.98", "guest's_Bader_charge_e": 1.24, "cell's_moment_μB": 0, "atoms_within_3.6_Å_of_the_guest_xyz": "O -1.82 0.54 0.14; O 1.52 1.21 0.20; O -0.24 -1.35 -1.41; O 0.56 -0.97 1.63; La 1.27 -2.70 -0.23; Hf 2.37 0.06 1.85; La -0.59 2.97 0.26; La -2.50 -0.84 -1.96; O -0.24 2.58 -2.10; La 1.23 -0.68 -3.27"}, "cell 2": {"from_its_crystal_eV": -0.15, "charge_correction_in_that_eV": 0.31, "film's_bonds_changed": {"broken": {"Hf–O": 2, "La–O": 11}, "made": {"Hf–O": 4, "La–O": 11}}, "neighbours_Å": "O 1.86, O 1.94, O 1.96, O 1.99", "guest's_Bader_charge_e": 1.23, "cell's_moment_μB": 0, "atoms_within_3.6_Å_of_the_guest_xyz": "O 0.15 1.80 0.45; O -0.41 -0.87 1.69; O -1.08 -0.62 -1.51; O 1.39 -1.36 -0.44; Hf 0.87 -0.97 -2.40; O 0.96 1.12 -2.61; Hf 0.47 -2.85 0.84; O 2.74 0.67 1.43; La -2.81 -1.57 0.49; Hf 1.54 -0.41 2.88; La -1.51 1.47 2.56; Hf 1.91 2.51 1.32; O -1.62 2.37 -1.99; Hf -0.63 3.44 -0.56"}}}}, "doubts": ["Some of these results are doubtful; see the notes after them."], "notes_on_the_results": {"doubts": ["At charge 0 in cell 2, the film ends 0.08 eV lower in r²SCAN once the guest is taken out again, and that gain isn't counted.", "At charge +1 in cell 2, the charge may only just stay at the guest, as it didn't in the search's first look, which can have been at another site.", "At charge +2 in cell 2, the film ends 0.09 eV lower in r²SCAN once the guest is taken out again, and that gain isn't counted."]}, "run_times": ["the guest's starting places, by geometry alone, 2 runs: 8 s each on 4 vCPUs (AMD EPYC 9755).", "relaxations with a learned potential, and not DFT, 12 runs (111 atoms): 3 to 13 s each on one shared H100.", "relaxations at each charge, in r²SCAN at the searches' cutoff, in our DFT code, 2 runs (111 atoms): 54 to 79 s each on one H100.", "relaxations at each charge, in r²SCAN at the searches' cutoff, in our DFT code, 7 runs (111 atoms): 328 to 1,238 s each on 4 vCPUs (AMD EPYC 9755).", "single points in r²SCAN, then r²SCAN+rVV10, then PBEsol, with the search for lower states, in our DFT code, 8 runs (110 to 111 atoms): 304 to 792 s each on 8 vCPUs (AMD EPYC 9755, Intel Xeon).", "single points in HSE06, then DD-PBE0, with the search for lower states, in our DFT code, 8 runs (110 to 111 atoms): 18 to 62 s each on one H100.", "relaxations of the film with the guest taken out, in r²SCAN at the searches' cutoff, in our DFT code, 4 runs (110 atoms): 418 to 683 s each on 4 vCPUs (AMD EPYC 9755).", "single points in r²SCAN, with the search for lower states, in our DFT code, 4 runs (110 atoms): 127 to 495 s each on 8 vCPUs (AMD EPYC 9755).", "the free atom in r²SCAN, in our DFT code (1 atoms): 19 s on 8 vCPUs (AMD EPYC).", "the free atom in r²SCAN+rVV10, in our DFT code (1 atoms): 18 s on 8 vCPUs (AMD EPYC).", "the free atom in PBEsol, in our DFT code (1 atoms): 8 s on 8 vCPUs (AMD EPYC).", "the free atom in HSE06, in our DFT code (1 atoms): 29 s on 8 vCPUs (AMD EPYC).", "the free atom in DD-PBE0, in our DFT code (1 atoms): 28 s on 8 vCPUs (AMD EPYC).", "the guest's own crystal, relaxed in r²SCAN, in our DFT code (2 atoms): 11 s on 8 vCPUs (AMD EPYC).", "the guest's own crystal, relaxed in r²SCAN+rVV10, in our DFT code (2 atoms): 12 s on 8 vCPUs (AMD EPYC).", "the guest's own crystal, relaxed in PBEsol, in our DFT code (2 atoms): 8 s on 8 vCPUs (AMD EPYC)."]}